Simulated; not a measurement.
{"formula": "BaMg3TiN4", "space_group": "Cm", "property": "electronic permittivity and Born charges", "method": {"name": "HSE06 perturbation theory, with the ions held, on the structure from r²SCAN", "program": "dft", "known_error": "In our tests of HSE06 on 19 crystals without moments, the electronic permittivity was typically 2% from the measured one, and at worst 35% too low."}, "notes": ["The indices and the reflectance, at normal incidence, hold well below the gap and above the vibrations, and the polarisability is by Clausius and Mossotti's relation. A single permittivity is a mean over directions, and the single index and the reflectance follow from the mean electronic permittivity. The principal indices are listed lowest first, and the birefringence is their spread.", "Tensors have x along a and y in the plane of a and b, and a Born tensor is that of the atom at its site's listed position, with a row for each direction of the field. An element's sites are numbered in the structure's order.", "The structure's stability wasn't tested in HSE06.", "The remaining notes are on the crystal's structure and ground state.", "The gap in r²SCAN is typically 20 to 30% too narrow, by our tests."], "values": {"electronic_permittivity": 5.55, "refractive_index": 2.36, "principal_refractive_indices": [2.333, 2.334, 2.4], "birefringence": 0.067, "reflectance_below_the_gap": 0.163, "electronic_polarisability_Å3_per_formula_unit": 18.0, "electronic_permittivity_tensor": [[5.76, 0, 0.03], [0, 5.45, 0], [0.03, 0, 5.44]], "born_charges_e": [{"site": "Ba", "mean": 2.82, "tensor": [[2.62, 0, 0.35], [0, 2.84, 0], [0.27, 0, 2.99]]}, {"site": "Mg1", "mean": 1.73, "tensor": [[1.89, 0, -0.33], [0, 1.67, 0], [-0.36, 0, 1.65]]}, {"site": "Mg2", "mean": 1.97, "tensor": [[2.36, 0, 0.08], [0, 1.71, 0], [-0.3, 0, 1.85]]}, {"site": "Mg3", "mean": 1.85, "tensor": [[1.79, 0, -0.21], [0, 1.72, 0], [0.15, 0, 2.05]]}, {"site": "Ti", "mean": 3.45, "tensor": [[3.47, 0, -0.3], [0, 4.21, 0], [-0.22, 0, 2.66]]}, {"site": "N1", "mean": -2.88, "tensor": [[-3.03, 0, 0.04], [0, -2.79, 0], [-0.02, 0, -2.83]]}, {"site": "N2", "mean": -3.18, "tensor": [[-1.98, 0, -0.22], [0, -4.84, 0], [-0.32, 0, -2.73]]}, {"site": "N3", "mean": -2.85, "tensor": [[-3.92, 0, -0.62], [0, -2.31, 0], [-0.01, 0, -2.32]]}, {"site": "N4", "mean": -2.91, "tensor": [[-3.2, 0, 1.21], [0, -2.22, 0], [0.82, 0, -3.31]]}]}, "structure": {"cell": {"a": 11.807, "b": 3.516, "c": 8.434, "beta": 134.28}, "sites": [["Ba", "2a", 0, 0, 0], ["Mg", "2a", 0.1848, 0, 0.5553], ["Mg", "2a", 0.3748, 0, 0.1948], ["Mg", "2a", 0.651, 0, 0.8303], ["Ti", "2a", 0.8204, 0, 0.4572], ["N", "2a", 0.2541, 0, 0.8546], ["N", "2a", 0.4044, 0, 0.6183], ["N", "2a", 0.62, 0, 0.3696], ["N", "2a", 0.7781, 0, 0.1967]], "relaxed_in": "r²SCAN", "starting_structure": "a calculated one, made by putting other elements into a structure from the Materials Project or the Crystallography Open Database and relaxing it with the learned potential PET-OMat"}, "ground_state": {"method": "r²SCAN", "program": "dft", "energy_above_hull_meV_per_atom": 0, "magnetic_order": "none"}, "run_times": {"this_property": ["HSE06 single point (9 atoms, 45 k-points): 10 s on 16 vCPUs (AMD EPYC).", "HSE06 DFPT permittivity and Born charges with their ground state (9 atoms, 45 k-points, further k-points of its own for the field's response): 48 s on 16 vCPUs (AMD EPYC).", "Together these used 15 vCPU-minutes."]}}